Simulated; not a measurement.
{"formula": "Cs2TeI2Br4", "space_group": "I4/mmm", "property": "Bader charges", "method": {"name": "r²SCAN+rVV10, with Bader's analysis of the density", "program": "our DFT code", "known_error": "In our tests on over 100 crystals, our DFT code's and VASP's mean charges of an element differed by 0.01 e in the median, and by about 0.3 e at most, in perchlorates, where our DFT code's match a calculation with all the electrons."}, "notes": ["A Bader charge is not an oxidation state: in a salt it's usually smaller, and in an alloy it also counts how the atoms share the space.", "Our own script averages the atoms' charges, and gives any maximum of the density on a bond between two like atoms of a non-metal or metalloid to those atoms.", "The values leave out spin–orbit coupling.", "The remaining notes are on the crystal's structure and ground state.", "The gap of a halide in r²SCAN+rVV10 is typically 25 to 35% too narrow, by our tests.", "With spin–orbit coupling a gap in r²SCAN+rVV10 is usually too narrow, so it needn't be nearer the real one than the gap without."], "values": {"mean_charges_e": {"Cs": 0.85, "Te": 1.25, "I": -0.4, "Br": -0.54}, "mean_basin_volumes_Å3": {"Cs": 39.3, "Te": 20.4, "I": 46.9, "Br": 39.0}}, "structure": {"cell": {"a": 7.948, "c": 11.041}, "sites": [["Cs", "4d", 0, 0.5, 0.25], ["Te", "2a", 0, 0, 0], ["I", "4e", 0, 0, 0.2658], ["Br", "8h", 0.242, 0.242, 0]], "relaxed_in": "r²SCAN+rVV10", "starting_structure": "a calculated one from the Open Quantum Materials Database"}, "ground_state": {"method": "r²SCAN+rVV10", "program": "our DFT code", "energy_above_hull_meV_per_atom": 8, "magnetic_order": "none"}, "notes_on_the_results": {"notes": ["The remaining notes are on the crystal's structure and ground state.", "The crystal's relaxation began in space group I4/m with 9 atoms in the primitive cell, and ended within 0.03 Å of the higher symmetry of space group I4/mmm."]}, "run_times": {"this_property": ["Our DFT code, r²SCAN+rVV10 single point with Bader charges (9 atoms, 5×5×5 k-mesh): 33 s on 4 vCPUs (Intel Xeon)."]}}